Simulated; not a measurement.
{"property": "binding of a point defect to a dislocation", "host": "GaP", "host_structure": "zinc-blende", "dislocation": "Lomer edge dislocation", "burgers_vector": "1/2⟨110⟩, 3.86 Å long", "line": "⟨110⟩", "glide_plane": "{001}", "core": "Ga core", "form": "5/7 ring (rings as seen along the line)", "defect": "Zn in place of Ga", "series": ["Substitutes for Ga, and its vacancy, at the Lomer edge dislocation (Ga core) in GaP, by defect", "Zn in place of Ga at the dislocations of GaP, by dislocation"], "definition": "The defect's energy in the perfect crystal less that at its best place found at the core, each over the same cell without it, so that a positive value means attraction. The defect is defined by the atoms added and removed, and may take any shape. The main value has the Fermi level at the middle of each method's own gap, and on each side the charge that HSE06 makes stable there, among those found. The cores' own bands keep their filling.", "cell": "A periodic cell of 560 atoms, 15.4 Å long along the line, has two straight dislocations of opposite sign. Each lies 19 Å from the nearest other, and the cell was strained to cancel its mean stress, except along the line. The two cores are chemically unlike, and can carry opposite charges, which shifts each one's electrostatic potential. One dislocation takes the defect.", "method": "Plane-wave PAW DFT in our DFT code, at 0 K, with no vibrations or spin–orbit coupling. Every run has a cutoff of 330 eV (the middle of its fade, and below the program's default for many elements) and Gaussian smearing of 0.01 eV. r²SCAN relaxed the structures, at its own lattice. The values in HSE06 and a dielectric-dependent r²SCAN hybrid (10.7% exact exchange, which is 1/ε∞ in r²SCAN) are single points on those. Each supercell's energy follows our DFT code's search for lower electronic states, magnetic ones included. The reference is a perfect supercell of 576 atoms with the same length along the line. Forces are under 0.02 eV/Å, at the k-point (¼, ¼, ¼). Charged cells have Kumagai and Oba's correction, with r²SCAN's static permittivity (a mean of 11.4), and the two cells are aligned by the potential at the atoms farthest from the cores. A charge counts only where our own test finds its carriers bound to the defect, and not spread through the cell or along a core. A carrier that only a hybrid's own relaxation would trap is missed.", "search": "At the core the learned potential PET-MAD made 54 relaxations, from unlike sites and from random leaps. At each charge of the main search another learned potential relaxed 32 starts. DFT relaxed 25 structures: the lowest of those and some sites picked for their strain or bonding, and at other charges its own lowest and some with a bond opened. The perfect crystal was searched likewise, with 3 in DFT.", "known_errors": "This kind of calculation missed its small check against measurements. In Si, r²SCAN binds neutral O 44% and neutral B 90% more strongly than measured, and neutral Au 53% more weakly, though measurements average over sites. A weaker check of sites, mostly against images of nitride alloys, passed with 9 of 10: in eight cases in GaN, AlN and diamond (four from one experiment) r²SCAN puts the solute on the observed side of the core, as its size alone would, and in GaN it picks the dislocation that gathers more Al, but not the one that gathers more Mg. Binding energies in other hosts, and the charge levels, are unchecked. In 15 repeats, a cell with 1.8 times the atoms changed r²SCAN's binding by 0.025 eV (3%) on average, and by up to 0.08 eV (20%) for a charged dopant in GaAs. In 5, a longer line changed it by 0.016 eV (1%) on average. In 29 random cases, two searches from different seeds, one twice as wide and neither with exchanges of atoms, gave main values within 0.05 eV in 25. For a vacancy and an interstitial in SiC they differed by 0.6 and 0.7 eV (19 and 66%). In 6 cases the energy at some charge differed by over 0.1 eV, so the other charges and the levels are less sure. On 67 bindings in 14 semiconductors, r²SCAN in VASP differed by 0.024 eV (2%) on average, and at most by 0.18 eV (43%), for Cu in InP. That leaves out five in which VASP ended in another spin state, and those in which it gave no value. In 58 tests of r²SCAN, PBEsol and RPBE on small cells, these settings gave forces within 0.5% of those at 600 eV with the default cores.", "doubts": ["A charged defect's binding here includes the electrostatic potential of a charged line, which depends on the distance to the other core, and in a real crystal on its screening.", "Some of these results are doubtful; see the notes after them."], "charge": {"at_the_core": -1, "in_the_perfect_crystal": -1}, "binding_energy_eV": {"r²SCAN": 0.06, "HSE06": 0.07, "dielectric-dependent r²SCAN hybrid": 0.06}, "agreement": "All find attraction. They span 0.01 eV, or 16% of their mean size.", "by_charge": {"+3": {"r²SCAN at the core": "4 P at 2.38–2.58 Å, 0.0 μB, but not stable while the clean core is neutral, so the core itself may hold these carriers", "r²SCAN in the perfect crystal": "not calculated"}, "+2": {"r²SCAN at the core": "4 P at 2.37–2.58 Å, 1.0 μB, but not stable while the clean core is neutral, so the core itself may hold these carriers", "r²SCAN in the perfect crystal": "not calculated"}, "+1": {"r²SCAN at the core": "3 P at 2.25–2.26 Å, 0.0 μB", "r²SCAN in the perfect crystal": "leaves holes in a band"}, "0": {"r²SCAN at the core": "4 P at 2.33–2.45 Å, 0.9 μB", "r²SCAN in the perfect crystal": "leaves holes in a band"}, "−1": {"r²SCAN at the core": "4 P at 2.32–2.46 Å, 0.0 μB", "r²SCAN in the perfect crystal": "4 P at 2.35 Å, 0.0 μB", "binding_eV": {"r²SCAN": 0.06, "HSE06": 0.07}}}, "charge_levels": {"about": "Transitions between the charges that count, in eV above the perfect crystal's valence edge, so with no shallow, hydrogen-like ones. HSE06 has only the charges that r²SCAN makes stable, or nearly so, in or near its gap, at the core or in the crystal. The core's are given only within the window in which the clean core stays neutral, as judged by the clean array's bands and by opening a bond to trap two carriers.", "r²SCAN": {"crystal's_gap": 1.85, "in_the_perfect_crystal": "none found", "window": [0.34, 1.14], "at_the_core": {"+1/−1": 0.46}, "binding_eV_with_the_Fermi_level_at_the_window's_ends": [0.31, 0.06]}, "HSE06": {"crystal's_gap": 2.23, "in_the_perfect_crystal": "none found", "window": [0.5, 1.59], "at_the_core": {"+1/−1": 0.77}, "binding_eV_with_the_Fermi_level_at_the_window's_ends": [0.61, 0.07]}}, "by_place": {"about": "r²SCAN's binding at each unlike place that it relaxed, with the charge −1 there and in the perfect crystal. ", "columns": ["x from the core's middle (Å)", "y", "the clean site's volume (% over the crystal's)", "nearest atoms", "binding (eV)"], "rows": [[8.7, -1.3, 1.3, "4 P at 2.32–2.46 Å", 0.06], [-9.7, 7.0, 0.0, "4 P at 2.33–2.37 Å", 0.03, "between the dislocations"], [0.0, 3.9, 11.0, "4 P at 2.42–2.48 Å", 0.02], [2.3, 1.3, 10.5, "4 P at 2.37–2.64 Å", -0.07], [-4.8, -1.3, 1.1, "4 P at 2.32–2.46 Å", -0.14], [0.0, -4.5, -10.6, "4 P at 2.28–2.29 Å", -0.83], [1.3, -1.7, 3.7, "3 P + 1 Ga at 2.29–2.38 Å", -0.94]]}, "structures_in_r²SCAN": {"about": "Of the main states. Atoms are given in Å from the guest, with z along the line, and at the core y normal to {001}. The crystal's nearest neighbours are 2.36 Å apart. A Löwdin charge depends on its basis, and suits only a comparison of the two places.", "clean_core": {"period_ang": 3.86, "in_7.71_ang_of_line": {"rings_of_3_4_5_or_7_atoms": {"5": 4, "7": 4}, "atoms_without_their_four_usual_neighbours": {"Ga bonded to 1 Ga and 3 P": 4}}, "shortest_and_longest_bonds_ang": {"Ga–P": [2.27, 2.62], "Ga–Ga": [2.42, 2.42]}, "least_and_greatest_bond_angle_deg": [99, 133]}, "at_the_core": {"ang_from_the_core's_middle": 8.8, "side": "the extra half-plane's (compressed)", "clean_site's_Voronoi_volume_percent_over_the_crystal's": 1.3, "clean_site's_neighbours": {"P": 4}, "electron's_potential_energy_at_the_clean_site_over_the_far_atoms'_eV": -0.02, "nearest_atoms": "4 P at 2.32–2.46 Å", "ang_off_its_site": 0.03, "host_atoms_that_moved_over_0.3_bonds": 0, "Lowdin_charge_e": 1.28, "moment_added_to_the_cell_muB": 0.0, "charge_correction_eV": 0.06, "atoms": ["Zn 0.00 0.00 0.00", "P 1.85 1.40 0.00", "P 0.39 -1.35 1.91", "P 0.39 -1.35 -1.92", "P -2.02 1.39 0.00", "Ga 1.48 2.74 1.90", "Ga 1.48 2.74 -1.90", "Ga -1.42 -2.76 1.93", "Ga -1.42 -2.76 -1.93", "Ga -3.81 -0.06 0.00", "Ga 0.05 -0.04 3.83", "Ga 0.05 -0.04 -3.84", "Ga 3.88 0.06 0.00", "Ga 2.34 -2.74 1.94", "Ga 2.34 -2.73 -1.94", "Ga -2.40 2.72 1.90", "Ga -2.40 2.72 -1.91", "P -3.41 -1.42 1.92", "P -3.41 -1.42 -1.92"]}, "in_the_perfect_crystal": {"nearest_atoms": "4 P at 2.35 Å", "ang_off_its_site": 0.0, "host_atoms_that_moved_over_0.3_bonds": 0, "Lowdin_charge_e": 1.29, "moment_added_to_the_cell_muB": 0.0, "charge_correction_eV": 0.07, "atoms": ["Zn 0.00 0.00 0.00", "P 1.11 -0.78 1.92", "P 1.11 -0.78 -1.92", "P 0.00 2.35 0.00", "P -2.22 -0.78 0.00", "Ga 0.02 -0.01 3.83", "Ga 2.19 3.15 0.00", "Ga 1.12 -3.12 1.94", "Ga 0.02 -0.01 -3.84", "Ga -2.24 -3.12 0.00", "Ga 3.31 -0.02 1.94", "Ga -1.10 3.15 1.90", "Ga 1.12 -3.12 -1.94", "Ga -1.10 3.15 -1.90", "Ga -3.33 -0.01 1.90", "Ga 3.31 -0.01 -1.94", "Ga -3.33 -0.01 -1.90"]}}, "notes_on_the_results": {"doubts": ["So whatever happens over about 5 Å from a core may owe more to the cell than to a lone dislocation."]}, "run_times": ["r²SCAN relaxation of the host alone in the dipole's cell, with a search for lower electronic states, in our DFT code (560 atoms): 37 s on one H200.", "a search of a defect's sites and shapes, with the learned potential PET-MAD, 2 runs (560 to 576 atoms): 125 to 161 s each on 16 vCPUs (Intel Xeon).", "r²SCAN relaxation of the defect in the dipole's cell, with a search for lower electronic states, in our DFT code, 25 runs (560 atoms): 39 to 299 s each on one H100.", "relaxations with a learned potential, and not DFT, 8 runs (560 to 576 atoms): 3 to 9 s each on one shared H100.", "r²SCAN relaxation of the host after the guest has left, in the dipole's cell, with a search for lower electronic states, in our DFT code, 2 runs (560 atoms): 53 to 57 s each on one H100.", "HSE06 single point of the defect in the dipole's cell, with a search for lower electronic states, in our DFT code, 5 runs (560 atoms): 80 to 121 s each on one H100.", "HSE06 single point of the host alone in the dipole's cell, with a search for lower electronic states, in our DFT code (560 atoms): 84 s on one H200.", "r²SCAN relaxation of carriers that the clean core traps, in the dipole's cell, with a search for lower electronic states, in our DFT code (560 atoms): 41 s on one H200.", "HSE06 single point of carriers that the clean core traps, in the dipole's cell, with a search for lower electronic states, in our DFT code (560 atoms): 81 s on one H100.", "r²SCAN relaxation of carriers that the clean core traps, in the dipole's cell, with a search for lower electronic states, in our DFT code (560 atoms): 63 s on one H100.", "dielectric-dependent r²SCAN hybrid single point of the defect in the dipole's cell, with a search for lower electronic states, in our DFT code (560 atoms): 111 s on one H100.", "dielectric-dependent r²SCAN hybrid single point of the host alone in the dipole's cell, with a search for lower electronic states, in our DFT code (560 atoms): 104 s on one H200.", "r²SCAN relaxation of the host alone in the perfect supercell, with a search for lower electronic states, in our DFT code (576 atoms): 35 s on one H200.", "r²SCAN relaxation of the defect in the perfect supercell, with a search for lower electronic states, in our DFT code (576 atoms): 40 s on one H100.", "r²SCAN relaxation of the defect in the perfect supercell, with a search for lower electronic states, in our DFT code, 2 runs (576 atoms): 55 to 92 s each on one H200.", "HSE06 single point of the defect in the perfect supercell, with a search for lower electronic states, in our DFT code (576 atoms): 83 s on one H200.", "HSE06 single point of the host alone in the perfect supercell, with a search for lower electronic states, in our DFT code (576 atoms): 79 s on one H200.", "dielectric-dependent r²SCAN hybrid single point of the defect in the perfect supercell, with a search for lower electronic states, in our DFT code (576 atoms): 113 s on one H200.", "dielectric-dependent r²SCAN hybrid single point of the host alone in the perfect supercell, with a search for lower electronic states, in our DFT code (576 atoms): 112 s on one H200."]}